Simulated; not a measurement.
{"formula": "ScZrTi2P2", "space_group": "I4mm", "property": "electric field gradients and quadrupole couplings", "method": {"name": "r²SCAN", "program": "dft", "known_error": "In our tests on 74 crystals, none a known magnet or with a U, 83 quadrupole couplings lay typically 10% from the measured ones, but small ones can be far off, and in four salts with nearly degenerate d orbitals Fe's Mössbauer splittings were mostly 1.6 to 3 times too large."}, "notes": ["The gradients are for atoms at rest. Vzz is the tensor's principal value of largest size. A coupling is the size of eQVzz/h, for the isotope's tabulated quadrupole moment Q (Stone, IAEA, INDC(NDS)-0833, 2021). A site's number counts its element's sites in the structure's order."], "caution": "Some of these results are doubtful; see the notes after them.", "values": {"sites": {"Sc": {"Vzz_1e21_V_per_m2": -2.47, "asymmetry": 0.01, "Vzz_axis": "along c (towards a neighbouring P)", "isotope": "45Sc", "quadrupole_coupling_size_MHz": 13.1, "highest_NQR_line_MHz": 2.81}, "Zr": {"Vzz_1e21_V_per_m2": -5.69, "asymmetry": 0.01, "isotope": "91Zr", "quadrupole_coupling_size_MHz": 24.2, "highest_NQR_line_MHz": 7.27}, "Ti": {"Vzz_1e21_V_per_m2": -2.25, "asymmetry": 0.77, "isotope": "49Ti", "quadrupole_coupling_size_MHz": 13.4, "highest_NQR_line_MHz": 2.69}, "P1": {"Vzz_1e21_V_per_m2": 0.69, "asymmetry": 0.13}, "P2": {"Vzz_1e21_V_per_m2": 0.59, "asymmetry": 0.01}}}, "structure": {"cell": {"a": 3.711, "c": 14.422}, "sites": [["Sc", "2a", 0, 0, 0], ["Zr", "2a", 0, 0, 0.3577], ["Ti", "4b", 0, 0.5, 0.1794], ["P", "2a", 0, 0, 0.5496], ["P", "2a", 0, 0, 0.8089]], "relaxed_in": "r²SCAN", "starting_structure": "a calculated one from the Open Quantum Materials Database"}, "ground_state": {"method": "r²SCAN", "program": "dft", "energy_above_hull_meV_per_atom": 8, "magnetic_order": "antiferromagnetic", "kind_of_order_is_decided_in_this_method": false}, "notes_on_the_results": {"notes": ["At Zr, Ti, P1 and P2, a coarser mesh of k-points may change the gradient by up to a quarter, or by 0.04 × 10²¹ V/m² where it is small.", "The gradients are those of the magnetic state, whose order, uneven filling of the orbitals or slight distortion can give a site a gradient or an asymmetry that the structure's symmetry forbids. Where it makes a site's atoms differ, the largest is given. Vzz runs from −2.25 to −1.98 at Ti. An NQR line leaves out the hyperfine field of that order, which would split it.", "The remaining notes are on the crystal's structure and ground state.", "The magnetic order is undecided, since the lowest states are too close to rank with confidence. Only some starts reach its moments, and DFT often gives such a metal moments that the real one lacks, so this one's may not be real.", "In its magnetic order, a distortion shifts atoms by up to 0.01 Å, which is averaged out in the structure that is given."]}, "run_times": {"this_property": ["r²SCAN single point with electric field gradients, 2 runs (12 atoms, spin-polarised): 1.7 min (525 k-points) and 3.2 min (972 k-points) on 16 vCPUs (AMD EPYC)."]}}